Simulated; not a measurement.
{"formula": "ZnO0.933S0.067", "space_group": "P6_3mc", "property": "random alloy", "of": {"alloy": "ZnO1-xSx", "x": 0.067}, "method": {"name": "r²SCAN on a special quasirandom cell of 120 atoms, at 0 K and without the entropy of mixing; the gap is HSE06's without spin–orbit coupling, self-consistent on one k-point, plus what a dense mesh adds in the end members, and with degenerate band edges averaged", "program": "The DFT code, and icet 4.0 for the arrangement", "known_error": "In our tests on 31 oxides and halides of Zn, Cd, Ga, In, Ge, Sn or Sb, HSE06's gap was nearly always narrower than the measured one, by 0.55 eV on average."}, "notes": ["In our tests two codes' mixing energies differed by up to 1.3 meV per atom, which here would be 0.04 eV in the interaction parameter.", "The cell holds only 4 S atoms, so it is a rough stand-in for a random alloy.", "The distances are means over each shared site's 4 nearest atoms.", "The formation energy is relative to hcp Zn, O₂ molecules and orthorhombic S₈.", "Our list of phases has no other structure of this formula, so none was compared."], "caution": "Some of these results are doubtful; see the notes after them.", "values": {"band_gap_eV": 2.18, "band_gap_with_spin_orbit_eV": null, "gap_type": null, "bowing_at_this_x_eV": null, "end_members_gaps_in_this_structure_eV": {"ZnO": 2.53, "ZnS": 3.44}, "mixing_energy_meV_per_atom": 23.4, "interaction_parameter_eV_per_shared_site": 0.753, "formation_energy_eV_per_atom": -1.569, "density_g_per_cm3": 5.61, "volume_Å3_per_atom": 12.21, "volume_above_vegards_law_percent": -0.3, "mean_nearest_neighbour_distances_Å": {"Zn–O": 1.98, "Zn–S": 2.25}}, "structure": {"cell": {"a": 3.269, "c": 5.278}, "sites": [["Zn", "2b", "1/3", "2/3", 0], [{"O": 0.933, "S": 0.067}, "2b", "1/3", "2/3", 0.379]], "relaxed_in": "r²SCAN", "starting_structure": "one between the relaxed ZnO and ZnS, both begun in the structure of ZnO, which is a measured one from the Crystallography Open Database"}, "ground_state": {"method": "r²SCAN", "program": "dft", "energy_above_hull_meV_per_atom": 23}, "notes_on_the_results": {"notes": ["The valence top has only 33% of its weight at Γ, unlike an end member's, so the gap counts as neither direct nor indirect. It may be narrower in a larger cell.", "The gap with spin–orbit coupling has no value, since the valence top's levels lie 0.20 eV apart in this cell, and the coupling moves them differently. Taken as it stands, the coupling's change of −0.02 eV would give 2.16 eV.", "The bowing has no value, since a band edge is unlike the end members'. Taken as they stand, the gaps would give 6.67 eV.", "The structure is the supercell's average, in ZnO's symmetry, and the atoms lie up to 0.37 Å from its sites. A learned potential took the relaxation's first steps, and DFT finished it."]}, "run_times": {"this_property": ["r²SCAN single point, 6 runs (4 atoms): from 5 s (1,008 k-points) to 8 s (240 k-points) on 4 vCPUs, summing to 40 s.", "r²SCAN relaxation, 2 runs (4 atoms, 4 steps): 5 s (245 k-points) and 7 s (144 k-points) on 4 vCPUs.", "r²SCAN relaxation (120 atoms, 2×2×2 k-mesh, 4 steps): 88 s on 16 vCPUs (AMD EPYC).", "r²SCAN single point with band energies, 6 runs (4 atoms): from 4 s (245 k-points, bands at 3 k-points) to 8 s (144 k-points, bands at 88 k-points) on 4 vCPUs, summing to 33 s.", "r²SCAN single point with band energies (120 atoms, 1 k-point, bands at 1 k-point): 18 s on 16 vCPUs (AMD EPYC).", "The learned potential PET-MAD, first guess at the structure, which DFT may not use (4 atoms): 18 s on 4 vCPUs (AMD EPYC).", "The learned potential PET-MAD, relaxations of the shaken end members, with the choice of their supercell (120 atoms): 68 s on 4 vCPUs (AMD EPYC).", "HSE06 single point with band energies, 4 runs (4 atoms, bands at 1 k-point): from 8 s to 12 s (both of those: 30 k-points) on 16 vCPUs (AMD EPYC), summing to 40 s.", "icet and the learned potential PET-MAD, search for a special quasirandom structure, and its relaxation to start DFT from (120 atoms): 51 s on 4 vCPUs (AMD EPYC).", "r²SCAN+SOC single point with band energies, 2 runs (4 atoms, 30 k-points, bands at 1 k-point): 5 to 8 s each on 4 vCPUs (AMD EPYC).", "HSE06 single point with unfolded bands (120 atoms, 1 k-point, bands at 1 k-point): 17 min on 16 vCPUs (AMD EPYC).", "Together these used 5.4 vCPU-hours.", "Its runs, timed or not, include those on its pure end members."]}}